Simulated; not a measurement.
{"formula": "TiTaAl", "space_group": "P6_3/mmc", "property": "relaxed structure and formation energy", "method": {"name": "r²SCAN", "program": "dft", "known_error": "On alloys and other crystals with few anions or none in our tests, it missed measured formation enthalpies by 0.05 eV per atom and volumes by 1.5% on average. Its competing phases and elements may have used any of our builds. Put on one zero, their energies agreed within 0.13 meV per atom in nine of ten, but about one magnetic run in fifty ended in another state."}, "notes": ["A learned potential took the relaxation's first steps, and DFT finished it. No distortion of lower symmetry was looked for, except any that an order of spins or orbitals brings, so the crystal may be unstable against one.", "The values with spin–orbit coupling rest on a further run, with no atom moved. All the others leave it out.", "The hull is built from a list of measured and predicted phases of these elements, in the same method. Most of those were relaxed by a learned potential and then loosely by DFT, which in a few left the potential's cell as it was.", "In our tests the cohesive energies of 22 transition metals missed by 0.4 eV per atom on average, and a compound carries its elements' errors in proportion.", "The states at the Fermi level are averaged over about 0.1 eV.", "The formation energy is relative to ω-Ti (lower in r²SCAN than its usual form), bcc Ta and fcc Al."], "structure": {"cell": {"a": 4.584, "c": 5.455}, "sites": [["Ti", "2c", "1/3", "2/3", 0.25], ["Ta", "2a", 0, 0, 0], ["Al", "2d", "1/3", "2/3", 0.75]], "relaxed_in": "r²SCAN", "before_relaxation": {"source": "a guess, made by putting other elements into another crystal's structure, and relaxing or resizing it with learned potentials", "space_group": "P6_3/mmc", "cell": {"a": 4.58, "c": 5.489}, "sites": [["Ti", "2c", "1/3", "2/3", 0.25], ["Ta", "2a", 0, 0, 0], ["Al", "2d", "1/3", "2/3", 0.75]]}}, "values": {"formation_energy_eV_per_atom": -0.349, "energy_above_hull_meV_per_atom": 0, "cohesive_energy_eV_per_atom": 5.76, "band_gap_eV": 0.0, "states_at_fermi_level_per_eV_per_atom": 0.32, "unenhanced_sommerfeld_coefficient_mJ_per_K2_per_mol_of_atoms": 0.75, "density_g_per_cm3": 8.56, "volume_Å3_per_atom": 16.55, "magnetic_order": "none", "formation_energy_with_spin_orbit_eV_per_atom": -0.347, "band_gap_with_spin_orbit_eV": 0.0, "states_at_fermi_level_with_spin_orbit_per_eV_per_atom": 0.33, "dimensions_of_bonding": 3, "is_polar": false, "nearest_neighbours_Å": {"Ti–Al": 2.65, "Ta–Ta": 2.73}, "neighbours": {"Ti": "5 Al (3 at 2.65 and 2 at 2.73 Å) and 6 Ta at 2.98 Å", "Ta": "2 Ta at 2.73 Å, 6 Al at 2.98 Å and 6 Ti at 2.98 Å", "Al": "5 Ti (3 at 2.65 and 2 at 2.73 Å) and 6 Ta at 2.98 Å"}, "shortest_distances_of_other_pairs_Å": {"Ti–Ti": 3.8, "Al–Al": 3.8}, "lowest_mixture_of_other_formulas": [{"formula": "Ti3TaAl2", "space_group": "P-3m1", "share_of_atoms": 0.667, "formation_energy_eV_per_atom": -0.342, "structure_is_by_analogy": true}, {"formula": "Ta2Al", "space_group": "P4_2/mnm", "share_of_atoms": 0.333, "formation_energy_eV_per_atom": -0.302, "structure_is_from": "the Materials Project"}], "energy_above_that_mixture_meV_per_atom": -20}, "notes_on_the_results": {"notes": ["Learned potentials relaxed some other structures of this formula and put them higher, and DFT didn't calculate them. The nearest is in space group Pnma, and is estimated to lie about 70 meV per atom higher.", "The relaxed crystal is itself among the listed phases, one built by analogy with a form of TiTaGa.", "No lower state came from starting with parallel spins."]}, "run_times": {"relaxation_and_ground_state": ["The learned potential PET-MAD, first guess at the structure, which DFT may not use (6 atoms): 11 s on 4 vCPUs (Intel Xeon).", "r²SCAN single point, 5 runs (6 atoms): from 5 s (448 k-points, light settings) to 8 s (448 k-points, spin-polarised, light settings) on 4 vCPUs (AMD EPYC), summing to 35 s.", "r²SCAN relaxation (6 atoms, 448 k-points, 5 steps): 8 s on 4 vCPUs (AMD EPYC).", "r²SCAN single point with band energies (6 atoms, 567 k-points, bands at 176 k-points): 9 s on 4 vCPUs (AMD EPYC).", "r²SCAN single point with density of states (6 atoms, 294 k-points, 2,352-point k-mesh for the density of states): 8 s on 4 vCPUs (AMD EPYC).", "r²SCAN+SOC single point with density of states (6 atoms, 294 k-points, 2,352-point k-mesh for the density of states): 9 s on 16 vCPUs (AMD EPYC).", "Together these used 7.1 vCPU-minutes."]}}